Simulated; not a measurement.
{"series": "Ir(cyclo[C(CHCH3)CHCHCHCH])* → Ir* + cyclo[C(CHCH3)CHCHCHCH]* on Ir(111)", "what_changes": "the layer that covers the face", "about": "These values are gathered from the members' own records, and the series may have further members that aren't given here. A pair of members is compared in the methods that have both. The methods disagree on it if two put it in opposite orders, each by more than any stated margin, and it's otherwise too close to tell if one is within that margin. Signs are counted likewise. A percentage is null where the mean size is within the margin. Agreement between methods doesn't show that they're right.", "quantities": [{"quantity": "the top above the reactants, in eV", "methods_and_checks": ["Plane-wave PAW DFT. rev-vdW-DF2 made the structures and vibrations, from starts that learned potentials proposed, and r²SCAN+rVV10, optB88-vdW and RPBE are single points on those structures. optB88-vdW is close kin to rev-vdW-DF2, so their agreement shows little. RPBE has no dispersion, so it binds large fragments too weakly, to the slab and to each other. A star marks what is adsorbed. Energies are electronic, with no zero-point energy unless they say so. PET-MAD ran with D3 dispersion. A covered cell keeps its whole layer, and no barrier to getting through that is counted. Against 15 barriers of small molecules on Ru, Rh, Ir and NiAl, derived from measurements (three are those of functionals that match molecular beams, one of them RPBE), the mean absolute error was 0.41 eV (46% of the mean size) in rev-vdW-DF2, 0.50 (55%) in r²SCAN+rVV10, 0.35 (39%) in optB88-vdW and 0.16 (18%) in RPBE. On average rev-vdW-DF2 put the 7 from the gas 0.56 eV (77%) too low, the 5 splittings on the surface 0.29 eV (31%) too low and the 3 recombinations 0.28 eV (22%) too high. In rev-vdW-DF2, 29 differences between them of over 0.2 eV (0.87 on average) were 58% off, and 86% had the right sign. So rev-vdW-DF2 missed our pass mark (0.2 eV and 25%, with differences under 50% off and 85% right in sign). RPBE met it. Trends between faces are barely tested. No measured case had a halogen, a precursor or a large ligand, or was on Mo or a silicide. That check is of clean faces. Among spectators only two values were checked, water's binding among O on Ru and CO's barrier to burning among O on Rh (with 0.44 of a layer, against the measured 0.5), and the mean absolute error was 0.18 eV (20% of the mean size) in rev-vdW-DF2, 0.33 (37%) in r²SCAN+rVV10, 0.18 (21%) in optB88-vdW and 0.27 (30%) in RPBE. These are too few for a pass."], "members": [{"member": "none", "r²SCAN+rVV10": 1.29, "RPBE": 1.71}, {"member": "N*, 4 in the cell, or 3.9 a nm²", "rev-vdW-DF2": 2.37, "r²SCAN+rVV10": 2.53, "optB88-vdW": 2.35, "RPBE": 2.83}]}]}